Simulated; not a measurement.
{"formula": "NaBe2F5", "space_group": "C2", "property": "refractive index and optical absorption", "method": {"name": "r²SCAN by independent particles, moved to HSE06's gap, without excitons, local fields, phonons or spin–orbit coupling", "program": "dft", "known_error": "In our tests on 54 crystals with direct gaps over 1.2 eV, it missed the refractive index measured below the gap by 3% on average, while Abbe numbers were about a quarter too high, and absorption near the edge was often only half the measured."}, "notes": ["The onsets rest on HSE06's gap, which is too narrow in such halides, and leave out excitons, which lower a real edge and so take back part of that error. In our tests on five, that gap lay from 1.5 eV under the measured edge of absorption to 0.3 above it.", "The remaining notes are on the crystal's structure and ground state.", "The gap of a halide in r²SCAN is typically 25 to 35% too narrow, by our tests."], "structure": {"cell": {"a": 7.686, "b": 4.5, "c": 5.834, "beta": 104.38}, "sites": [["Na", "2a", 0, 0, 0], ["Be", "4c", 0.1804, 0.344, 0.5971], ["F", "2b", 0, 0.5116, 0.5], ["F", "4c", 0.1732, 0.0851, 0.4113], ["F", "4c", 0.2152, 0.2268, 0.8422]], "relaxed_in": "r²SCAN", "starting_structure": "a guess, made by putting other elements into another crystal's structure, and relaxing or resizing it with learned potentials"}, "values": {"refractive_index_at_long_wavelengths": 1.3, "electronic_permittivity": 1.7, "refractive_index_at_589_nm": 1.31, "birefringence_at_long_wavelengths": 0.007, "birefringence_at_589_nm": 0.007, "abbe_number": 130, "onset_of_direct_absorption_at_1_per_μm_eV": 9.31, "onset_above_band_gap_eV": 0.18, "onset_of_direct_absorption_at_10_per_μm_eV": 10.46, "direct_absorption_at_589_nm_per_μm": 0, "efficiency_of_an_ideal_solar_cell_0.5_μm_thick_by_direct_absorption_percent": 0.0}, "ground_state": {"method": "r²SCAN", "program": "dft", "energy_above_hull_meV_per_atom": 37, "magnetic_order": "none"}, "notes_on_the_results": {"notes": ["Every transition is moved up by 1.39 eV, which makes the least direct gap 9.17 eV, as in HSE06. The band gap in HSE06 is 9.12 eV, and without phonons nothing is absorbed between the two.", "The transition across r²SCAN's least direct gap, at Γ, is weak: its Kane energy 2|p|²/m is 0.77 eV, as a mean over polarisations. The first transition at that point whose mean Kane energy is 1 eV or more lies 0.73 eV higher.", "Some polarisation reaches 1 per μm at 9.19 eV, and at 9.89 eV all of them do, a spread of 0.70 eV. The first polarisation lies along b and the last at 40° from c, 90° apart.", "The remaining notes are on the crystal's structure and ground state.", "The crystal's relaxation began in space group P1 with 8 atoms in the primitive cell, and ended within 0.03 Å of the higher symmetry of space group C2."]}, "run_times": {"this_property": ["HSE06 single point with band energies (8 atoms, 60 k-points, bands at 6 k-points): 11 s on 16 vCPUs (Intel Xeon).", "r²SCAN single point with independent-particle optics (8 atoms, 210 k-points, 52 bands, k·p interpolation between the k-points): 32 s on 4 vCPUs (Intel Xeon).", "r²SCAN single point with independent-particle optics (8 atoms, 210 k-points, 1 k-point for the optics, 19 empty bands): 20 s on 4 vCPUs (Intel Xeon).", "Together these used 6.4 vCPU-minutes."]}}